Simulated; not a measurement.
{"formula": "Cu7Ge", "space_group": "Fm-3m", "property": "phonon-limited electrical resistivity", "method": {"name": "Harmonic phonons and their coupling to the electrons by linear response in r²SCAN, without spin–orbit coupling, and then the Boltzmann equation, whose result our own script scales to the converged plasma energy", "program": "dft", "known_error": "In our tests it gave 0.35 to 1.6 times the measured resistivities of 37 compounds, and typically 0.85 times."}, "notes": ["The mesh of phonons stands for a supercell 13 Å wide. The electrons' smearing of 0.4 eV, with which the phonons were calculated, can hide a weak charge-density wave. For the sums over the Fermi surface, the phonons and their coupling were interpolated onto a much denser mesh.", "The wire is a square one along an edge of the cubic cell, whose walls scatter every electron diffusely. Wires in other directions may differ: in our two tests on cubic metals, they gave up to 7% more in NiAl, and about twice as much in ReO₃.", "In our tests on 20 superconductors, λ in r²SCAN was typically 1.5 times the value inferred from experiment."], "caution": "Some of these results are doubtful; see the notes after them.", "structure": {"cell": {"a": 7.241}, "sites": [["Cu", "4a", 0, 0, 0], ["Cu", "24d", 0, 0.25, 0.25], ["Ge", "4b", 0.5, 0.5, 0.5]], "relaxed_in": "r²SCAN", "starting_structure": "a calculated one from the Alexandria database"}, "values": {"resistivity_300K_microohm_cm": 6.3, "resistivity_rise_300K_percent_per_K": 0.36, "resistivity_77K_microohm_cm": 1.0, "resistivity_of_8nm_wire_along_best_of_three_axes_300K_microohm_cm": 22, "current_weighted_mean_free_path_300K_nm": 19, "drude_lifetime_300K_fs": 20, "electronic_thermal_conductivity_by_wiedemann_franz_300K_W_per_m_K": 120, "plasma_energy_eV": 6.3, "root_mean_square_fermi_speed_1e6_m_per_s": 0.88, "states_of_both_spins_at_fermi_level_per_eV_per_atom": 0.23, "electron_phonon_coupling_lambda": 0.21, "transport_electron_phonon_coupling": 0.22, "phonon_energy_below_which_half_of_the_transport_coupling_lies_meV": 17, "phonon_energy_below_which_half_of_the_resistivity_at_77K_lies_meV": 15}, "ground_state": {"method": "r²SCAN", "program": "dft", "energy_above_hull_meV_per_atom": 11, "magnetic_order": "none"}, "notes_on_the_results": {"notes": ["In μΩ cm, the resistivity is 1207 times the transport coupling, λ_tr, over the square of the plasma energy in eV, times 0.96 for how fully 300 K excites the phonons, and times 0.98 for the rest: the current favours the states that scatter least, and the bands change within kT of the Fermi level. The rise with temperature and the value at 77 K are by Ziman's formula, which at 77 K lay 10 to 80% above the full Boltzmann equation in our tests.", "The mean free path isn't scaled to the converged plasma energy, and its convergence with the mesh for the Fermi surface wasn't checked. With an eighth of the points on the mesh for the Fermi surface, the resistivity comes out 3% lower, and the wire's differs by 1%. The full mesh's density of states is within 3% of the converged one. The phonons' own mesh wasn't refined. At q = (0.5, 0.5, 0.5) in the reciprocal axes of the cell that is given, where a distortion would double the primitive cell, the phonons are merely interpolated, so an instability there could be missed."]}, "run_times": {"this_property": ["r²SCAN single point, 2 runs (8 atoms): 5 s (5×5×5 k-mesh) and 10 s (1,024 k-points) on 4 vCPUs (Intel Xeon).", "r²SCAN relaxation (8 atoms, 432 k-points, 2 steps): 9 s on 4 vCPUs (Intel Xeon).", "r²SCAN DFPT electron–phonon coupling with its ground state, Boltzmann resistivity and Eliashberg equations (8 atoms, 432 k-points, 16-point q-mesh, 8,192-point fine k- and q-mesh): 21 min on 60 vCPUs (Intel Xeon).", "Together these used 21 vCPU-hours."]}}